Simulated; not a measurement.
{"formula": "ZrNi2", "space_group": "Fd-3m", "property": "surface energy and work function", "of": {"face": "(1 1 1)", "terminations": ["half a plane of Zr, with Ni at 0.50 Å beneath it as cut", "half a plane of Zr, with 3 Ni at 1.50 Å beneath it as cut"]}, "method": {"name": "r²SCAN on a slab", "program": "dft", "known_error": "In our r²SCAN tests, work functions were 0.2 eV too low on average and up to 0.7 (37 faces of 16 crystals), and five elements' mean surface energies within 21% of measurement; compounds' are untested."}, "notes": ["The slab has no spin, so any moment that Ni would take up at the face is left out.", "The surface stress is rough: in our test on one face of a metal, it went from 0.8 to 1.9 N/m with the mesh and the thickness.", "The cut leaves half of one plane on each side, and a face that ends in a whole plane can have very different values.", "The cut breaks 43.5 Zr–Ni (2.87 Å), 14.5 Ni–Ni (2.44 Å) and 9.7 Zr–Zr (2.99 Å) bonds per nm², for the two new faces together.", "The slab's two sides differ, so its energy and stress are their means, and any pair of numbers is in the order of the terminations.", "The slab is bare and stoichiometric. A learned potential (PET-OMat) chose its cut and starting positions, from which r²SCAN relaxed it, with its middle held. A reconstruction may have been missed, and no other thickness was tried.", "The remaining notes are on the crystal's structure and ground state.", "A real form can lie above another if it is made at high pressure or temperature. DFT can also misrank two forms, as r²SCAN puts rutile above anatase, and hcp Co above bcc."], "structure": {"origin_choice": 2, "cell": {"a": 6.913}, "sites": [["Zr", "8a", 0.125, 0.125, 0.125], ["Ni", "16d", 0.5, 0.5, 0.5]], "relaxed_in": "r²SCAN", "starting_structure": "a calculated one from the Materials Project", "slab": {"atoms": 48, "thickness_A": 16.0, "surface_cell": {"a": 4.89, "b": 8.47, "gamma": 90.0}}}, "values": {"mean_surface_energy_J_per_m2": 2.11, "work_function_eV": [4.24, 3.4], "mean_tensile_surface_stress_averaged_over_directions_N_per_m": 3.2, "outer_atoms_move_out_from_slab_middle_A": [{"Zr": -0.25}, {"Zr": -0.24}]}, "ground_state": {"method": "r²SCAN", "program": "dft", "energy_above_hull_meV_per_atom": 56, "magnetic_order": "none"}, "notes_on_the_results": {"notes": ["Another cut of this face gives 2.13 J/m², as the mean of its two sides.", "The remaining notes are on the crystal's structure and ground state.", "Another structure of this formula, one from Alexandria in space group Cmcm, lies 40 meV per atom below the crystal."]}, "run_times": {"this_property": ["The learned potential PET-OMat, first guess at the structure, which DFT may not use (6 atoms): 11 s on 4 vCPUs (AMD EPYC).", "The learned potential PET-OMat, screening and relaxations of candidate slabs, 3 runs (at most 112 atoms): from 36 s (1 face) to 3.2 min (7 faces) on 16 vCPUs, summing to 4.7 min.", "r²SCAN relaxation in a fixed cell, 6 runs (cell with vacuum): from 31 s (24 atoms, 64 k-points, 5 steps) to 3.5 min (48 atoms, 40 k-points, 5 steps) on 16 vCPUs (AMD EPYC), summing to 9.9 min.", "r²SCAN single point, 9 runs: from 26 s (12 atoms, 1,216 k-points) to 3.2 min (60 atoms, 48 k-points, cell with vacuum) on 16 vCPUs (AMD EPYC), summing to 13 min.", "r²SCAN single point, 2 runs (6 atoms): 54 s (2,448 k-points) and 85 s (2,592 k-points) on 4 vCPUs (AMD EPYC).", "Together these used 7.4 vCPU-hours.", "These runs were for 6 cuts of its faces together."]}}